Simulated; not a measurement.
{"material": "amorphous SiO₂/largely crystalline HfO₂ with an oxide layer of 50% Ho and 50% Lu", "family": "dipole layers between amorphous silica and largely crystalline hafnia", "design": {"dopant": "Lu", "codopant": "Ho", "share": 50}, "added_cations_1e14_per_cm2": {"Ho": 3.63, "Lu": 3.63}, "method": "Learned potentials made this structure. NEP89 quenched the two films, and PET-MAD relaxed them, and then, with every mass set to 25 u, melted the middle of the stack at 5000 K, held it at 3200 K for 4.5 ps, cooled it to 1400 K in 9 ps and then to 100 K, and relaxed it. r²SCAN in our DFT code at 500 eV (PAW, Γ point, dipole correction) then relaxed it for up to 12 steps, towards 0.12 eV/Å. Atoms tagged 0 stayed where the potentials put them, and those tagged 2 moved as one body. The undoped stacks' and crystalline oxides' values were calculated beforehand in our DFT code, with the same PAW files. A threshold shift is the vacuum step of a blank, which is the same stack with a layer of HfO₂, less this stack's. The learned potential is poor for open 4f shells, so it melted Y in place of Ho, and only the DFT relaxation tells the two apart. There Ho is trivalent, with its 4f electrons held in the core, so their levels are left out of the gap.", "check_against_measurements": "This method missed its check: for six elements, differences between mean shifts were 0.32 V off, where 0.25 was allowed and predicting no change gives 0.44. That supports a large change's direction, and not its size. The other quantities are unchecked. No measured shift was compared for Ho. No measured shift was compared for Lu.", "limits": "There is no silicon channel, gate metal or fixed charge, and the layer was put at the interface by hand. The potentials have no explicit long-range electrostatics. PET-MAD's energies favour large dipoles more than r²SCAN's do, so it probably exaggerates differences between layers. The slab's free faces can set its gap. The melt's height is fixed by an assumed volume for each oxide, which the added thickness mostly repeats.", "note": "This is one small glass. Its step scatters from glass to glass by 0.6 to 1.2 V, depending on the layer, so only the mean of many is a prediction. A state's shares are as our DFT code divides it among the atoms, and another division would give other shares.", "caution": "Some of these results are doubtful; see the notes after them.", "zero_of_the_shifts": "The blank only adds HfO₂ to HfO₂, which should shift nothing, yet its vacuum step lies 0.26 ± 0.05 V from that of the stack with no layer, for an unknown cause. So the zero of these shifts is unsure by about that much, and those from the blank were mostly more negative than the measured ones. This layer's mean shift is negative from the blank and positive from the stack with no layer, so the calculation doesn't show which way it moves a threshold.", "threshold_shift_of_all_cells_V": {"mean": -0.219, "standard_error": 0.072, "cells": 128, "mean_from_the_stack_with_no_layer": 0.046}, "r2SCAN": {"vacuum_step_hafnia_less_silica_eV": -0.184, "slab_gap_eV": 3.385, "highest_filled_state_shares": {"O": 0.94, "Si": 0.0, "Hf": 0.02, "Ho": 0.01, "Lu": 0.02}, "lowest_empty_state_shares": {"O": 0.54, "Si": 0.45, "Hf": 0.0, "Ho": 0.0, "Lu": 0.01}, "threshold_shift_V": -1.408, "largest_force_left_eV_per_angstrom": 0.082, "dopants": {"Ho": {"effective_coordination_number": 5.22, "oxygen_bond_angstrom": 2.262, "share_of_its_oxygens_on_Si": 0.33, "share_of_its_oxygens_on_Hf": 0.61}, "Lu": {"effective_coordination_number": 4.78, "oxygen_bond_angstrom": 2.166, "share_of_its_oxygens_on_Si": 0.56, "share_of_its_oxygens_on_Hf": 0.25}}, "Si_O_Si_bridges": 41, "oxygens_on_one_Si": 13, "O_O_bonds": 0}, "structure_from_the_learned_potentials": {"cell_angstrom": [10.5, 10.5, 29.0], "elements": "O O O Si O O Si O O Si Si Si O O Si Si O Si O Si O Si Si Si O O Si O Si O O O Si Si O O Si O O Si O O Si O O O O O O O O O O Si O Si Si O O Si O O O O O O O O Si O O O O O O O Hf Hf Hf Hf Hf Hf O Hf O Hf O O O O Hf O Hf O O O Hf O O Hf O O O O O O Hf Hf O O O O Hf Hf O O O O O O O O O O Hf O O O O O Hf Hf Hf Hf O Hf O Hf O O O O O Hf O O O O Ho Ho O Lu O O O Ho O O Lu O Ho Lu O Lu", "tags": "10010000100000111011110111110010001010000100001011110011000110000111010121122221211111121222112222112211111121212121211121222121221122221212122111111111111111111111", "positions_angstrom": [[8.208, 0.955, 10.955], [1.394, 6.51, 7.341], [8.62, 4.161, 5.084], [0.085, 6.495, 10.989], [8.257, 10.079, 8.624], [5.277, 7.773, 5.556], [3.845, 8.242, 6.124], [9.301, 0.424, 6.522], [5.109, 8.503, 9.936], [4.896, 7.31, 8.834], [1.675, 0.043, 8.709], [8.517, 4.153, 8.212], [9.757, 8.275, 7.255], [2.667, 0.768, 7.672], [8.518, 10.024, 10.242], [9.048, 1.678, 12.176], [4.59, 4.311, 18.545], [6.628, 7.547, 6.41], [4.458, 5.918, 9.408], [0.82, 0.022, 11.387], [3.701, 4.756, 12.159], [6.009, 8.571, 11.323], [4.367, 3.67, 6.126], [1.354, 8.213, 12.967], [10.111, 9.785, 10.543], [2.124, 5.369, 14.123], [8.315, 4.556, 11.341], [2.684, 7.32, 12.592], [2.022, 5.938, 5.959], [6.277, 7.185, 7.976], [7.588, 8.858, 10.843], [3.202, 4.806, 5.992], [3.911, 0.792, 6.662], [8.727, 9.536, 7.173], [5.42, 2.637, 10.113], [3.847, 7.892, 7.727], [5.199, 3.744, 15.514], [3.892, 2.138, 5.704], [4.679, 3.568, 7.716], [0.535, 7.675, 8.062], [0.061, 2.708, 6.253], [9.086, 3.272, 11.883], [7.195, 4.681, 5.754], [7.486, 8.92, 6.342], [1.434, 8.998, 8.305], [0.747, 5.16, 5.242], [5.654, 9.725, 12.382], [3.81, 9.864, 5.881], [0.055, 6.912, 9.434], [8.411, 1.242, 13.584], [5.918, 7.058, 11.908], [2.757, 5.261, 16.597], [7.202, 4.192, 7.292], [10.064, 4.243, 5.903], [6.936, 4.714, 12.112], [2.495, 5.689, 12.508], [5.148, 2.332, 8.644], [7.341, 6.294, 5.693], [0.371, 0.977, 8.508], [3.271, 5.999, 15.258], [2.024, 0.213, 10.278], [2.702, 7.331, 5.369], [9.688, 4.899, 7.355], [8.979, 2.593, 8.328], [5.714, 4.137, 5.276], [1.236, 5.435, 11.491], [4.765, 5.352, 14.809], [8.086, 4.599, 9.699], [9.943, 1.676, 7.377], [1.538, 9.783, 12.651], [5.21, 1.019, 7.658], [0.143, 1.335, 12.014], [9.978, 0.85, 23.916], [8.518, 1.703, 17.813], [10.055, 1.827, 19.865], [1.229, 3.243, 21.9], [2.981, 4.66, 22.382], [1.229, 1.997, 23.488], [8.234, 7.242, 23.491], [9.971, 5.768, 18.386], [6.481, 4.661, 22.381], [8.373, 2.974, 19.628], [2.972, 9.678, 20.299], [8.114, 8.191, 19.838], [9.973, 4.4, 20.215], [3.058, 0.404, 18.681], [6.461, 7.024, 20.076], [8.24, 8.491, 21.909], [6.655, 1.817, 19.724], [1.23, 5.77, 22.101], [9.982, 9.906, 22.394], [1.232, 8.492, 21.908], [1.212, 3.018, 19.814], [10.11, 9.671, 20.125], [9.985, 8.538, 23.871], [2.98, 8.54, 23.864], [8.23, 1.995, 23.486], [2.978, 3.293, 23.856], [1.34, 6.928, 18.249], [6.381, 5.513, 18.482], [9.979, 3.291, 23.862], [4.729, 0.522, 22.097], [8.197, 9.612, 18.402], [4.753, 6.773, 18.228], [7.965, 6.935, 18.071], [3.014, 7.156, 20.096], [4.779, 8.195, 19.794], [3.016, 5.668, 18.665], [4.732, 5.774, 22.093], [6.742, 10.35, 16.332], [6.478, 3.291, 23.852], [2.781, 4.449, 20.293], [2.978, 9.908, 22.39], [6.387, 0.287, 18.265], [2.985, 6.097, 23.91], [6.228, 4.39, 16.659], [8.232, 0.518, 22.102], [1.409, 1.622, 17.958], [4.668, 9.568, 18.295], [2.986, 1.888, 20.057], [2.98, 0.852, 23.912], [7.253, 8.273, 14.494], [1.228, 0.52, 22.103], [4.727, 3.248, 21.898], [6.48, 9.909, 22.39], [6.436, 9.604, 20.203], [6.482, 6.098, 23.909], [0.24, 7.794, 11.878], [8.236, 3.243, 21.9], [8.233, 5.771, 22.098], [10.001, 0.307, 18.304], [4.855, 2.856, 19.803], [4.728, 1.998, 23.482], [4.733, 7.244, 23.488], [9.981, 6.096, 23.914], [9.982, 4.658, 22.386], [4.694, 1.548, 18.174], [1.232, 7.243, 23.492], [6.591, 4.322, 20.151], [6.483, 8.54, 23.862], [9.915, 7.135, 19.861], [4.731, 8.496, 21.906], [6.478, 0.851, 23.91], [1.26, 8.287, 19.825], [1.532, 9.543, 18.204], [10.373, 3.767, 15.503], [8.41, 4.379, 18.098], [3.121, 7.558, 15.485], [8.156, 3.356, 15.867], [1.773, 3.259, 16.394], [10.073, 9.698, 16.566], [6.584, 6.367, 13.793], [3.8, 3.0, 15.696], [9.227, 5.861, 11.604], [1.116, 4.337, 18.254], [8.26, 8.491, 16.398], [8.199, 5.274, 14.637], [10.056, 6.68, 16.476], [5.234, 4.764, 10.886], [6.264, 2.794, 14.745], [6.674, 0.008, 14.106], [1.212, 8.199, 16.414], [0.648, 7.812, 14.35], [10.216, 5.687, 14.614]]}, "structure_after_r2SCAN": {"cell_angstrom": [10.5, 10.5, 29.0], "elements": "O O O Si O O Si O O Si Si Si O O Si Si O Si O Si O Si Si Si O O Si O Si O O O Si Si O O Si O O Si O O Si O O O O O O O O O O Si O Si Si O O Si O O O O O O O O Si O O O O O O O Hf Hf Hf Hf Hf Hf O Hf O Hf O O O O Hf O Hf O O O Hf O O Hf O O O O O O Hf Hf O O O O Hf Hf O O O O O O O O O O Hf O O O O O Hf Hf Hf Hf O Hf O Hf O O O O O Hf O O O O Ho Ho O Lu O O O Ho O O Lu O Ho Lu O Lu", "tags": "10010000100000111011110111110010001010000100001011110011000110000111010121122221211111121222112222112211111121212121211121222121221122221212122111111111111111111111", "positions_angstrom": [[8.27, 0.765, 11.107], [1.394, 6.51, 7.341], [8.62, 4.161, 5.084], [0.136, 6.358, 10.889], [8.257, 10.079, 8.624], [5.277, 7.773, 5.556], [3.845, 8.242, 6.124], [9.301, 0.424, 6.522], [5.145, 8.45, 9.972], [4.896, 7.31, 8.834], [1.675, 0.043, 8.709], [8.517, 4.153, 8.212], [9.757, 8.275, 7.255], [2.667, 0.768, 7.672], [8.575, 9.915, 10.239], [9.183, 1.565, 12.222], [4.806, 3.947, 18.308], [6.628, 7.547, 6.41], [4.432, 5.906, 9.354], [0.913, -0.125, 11.38], [3.767, 4.509, 11.869], [6.117, 8.41, 11.309], [4.367, 3.67, 6.126], [1.521, 7.99, 12.812], [10.185, 9.705, 10.494], [2.261, 5.08, 13.874], [8.42, 4.411, 11.337], [2.816, 7.084, 12.366], [2.022, 5.938, 5.959], [6.277, 7.185, 7.976], [7.678, 8.692, 10.769], [3.202, 4.806, 5.992], [3.911, 0.792, 6.662], [8.727, 9.536, 7.173], [5.576, 2.654, 10.07], [3.847, 7.892, 7.727], [5.337, 3.334, 15.316], [3.892, 2.138, 5.704], [4.679, 3.568, 7.716], [0.535, 7.675, 8.062], [0.061, 2.708, 6.253], [9.255, 3.117, 11.743], [7.195, 4.681, 5.754], [7.486, 8.92, 6.342], [1.434, 8.998, 8.305], [0.747, 5.16, 5.242], [5.797, 9.516, 12.413], [3.81, 9.864, 5.881], [-0.011, 6.834, 9.36], [8.604, 1.272, 13.691], [6.052, 6.846, 11.793], [2.888, 4.891, 16.357], [7.202, 4.192, 7.292], [10.064, 4.243, 5.903], [7.058, 4.486, 12.133], [2.59, 5.456, 12.271], [5.148, 2.332, 8.644], [7.341, 6.294, 5.693], [0.371, 0.977, 8.508], [3.422, 5.618, 15.027], [2.071, 0.19, 10.262], [2.702, 7.331, 5.369], [9.688, 4.899, 7.355], [8.979, 2.593, 8.328], [5.714, 4.137, 5.276], [1.296, 5.268, 11.276], [4.905, 4.942, 14.592], [8.108, 4.589, 9.709], [9.943, 1.676, 7.377], [1.697, 9.578, 12.568], [5.21, 1.019, 7.658], [0.256, 1.15, 12.095], [10.2, 0.479, 23.678], [8.729, 1.363, 17.594], [10.264, 1.47, 19.65], [1.451, 2.872, 21.662], [3.204, 4.29, 22.144], [1.451, 1.627, 23.25], [8.457, 6.872, 23.253], [10.173, 5.399, 18.159], [6.703, 4.291, 22.143], [8.586, 2.626, 19.398], [3.201, 9.306, 20.061], [8.316, 7.811, 19.604], [10.181, 4.047, 19.972], [3.284, 0.044, 18.452], [6.664, 6.645, 19.842], [8.462, 8.121, 21.671], [6.88, 1.458, 19.527], [1.453, 5.4, 21.863], [10.204, 9.536, 22.156], [1.454, 8.122, 21.67], [1.428, 2.646, 19.583], [10.359, 9.313, 19.896], [10.207, 8.168, 23.633], [3.202, 8.17, 23.626], [8.452, 1.625, 23.248], [3.201, 2.922, 23.618], [1.546, 6.549, 18.041], [6.596, 5.149, 18.239], [10.202, 2.921, 23.624], [4.952, 0.152, 21.859], [8.435, 9.261, 18.193], [4.958, 6.406, 17.979], [8.155, 6.594, 17.824], [3.233, 6.778, 19.862], [4.984, 7.821, 19.554], [3.231, 5.3, 18.428], [4.954, 5.404, 21.855], [6.984, 10.02, 16.161], [6.7, 2.921, 23.614], [2.995, 4.072, 20.044], [3.2, 9.538, 22.152], [6.615, -0.068, 18.1], [3.207, 5.727, 23.672], [6.41, 3.998, 16.402], [8.454, 0.148, 21.864], [1.615, 1.262, 17.734], [4.895, 9.206, 18.063], [3.2, 1.515, 19.825], [3.202, 0.482, 23.674], [7.485, 8.011, 14.324], [1.45, 0.15, 21.865], [4.95, 2.878, 21.66], [6.702, 9.539, 22.152], [6.654, 9.23, 19.966], [6.704, 5.728, 23.671], [0.388, 7.676, 11.712], [8.458, 2.872, 21.662], [8.455, 5.401, 21.86], [10.213, -0.038, 18.1], [5.067, 2.499, 19.574], [4.951, 1.628, 23.244], [4.955, 6.874, 23.25], [10.203, 5.726, 23.676], [10.204, 4.287, 22.148], [4.932, 1.189, 17.965], [1.454, 6.873, 23.254], [6.808, 3.96, 19.908], [6.705, 8.17, 23.624], [10.116, 6.777, 19.619], [4.953, 8.126, 21.668], [6.7, 0.481, 23.672], [1.481, 7.921, 19.598], [1.778, 9.172, 17.973], [10.527, 3.455, 15.278], [8.6, 4.026, 17.848], [3.338, 7.183, 15.263], [8.338, 2.964, 15.625], [1.895, 2.884, 16.173], [10.309, 9.377, 16.349], [6.747, 6.131, 13.735], [3.924, 2.626, 15.515], [9.334, 5.719, 11.631], [1.302, 3.956, 18.017], [8.501, 8.19, 16.189], [8.336, 4.953, 14.515], [10.255, 6.371, 16.271], [5.423, 4.828, 10.79], [6.357, 2.29, 14.596], [6.819, -0.066, 14.06], [1.434, 7.836, 16.226], [0.82, 7.523, 14.168], [10.348, 5.374, 14.424]]}, "notes_on_the_results": {"known_limit": "Where our DFT code holds a lanthanide's 4f shell in the core, it uses pslibrary's PAW files with an added f projector. That projector was set by agreement with VASP, so a repeat in VASP isn't wholly independent. "}, "run_times": ["melt and quench of 2 cells with the learned potential PET-MAD, 64 runs (164 atoms): 3,390 to 8,119 s each on 4 vCPUs (AMD EPYC).", "r²SCAN relaxation in our DFT code, 128 runs (164 atoms): 139 to 1,400 s each on 16 vCPUs (AMD EPYC, Intel Xeon).", "HSE06 single point in our DFT code, 4 runs (164 atoms): 642 to 1,086 s each on 16 vCPUs (AMD EPYC, Intel Xeon)."]}